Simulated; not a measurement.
{"formula": "C10H8Dy2N4O14S", "space_group": "C2/c", "property": "point defect", "of": {"defect": "C vacancy", "site": ["C", "8f", 0.0823, 0.4764, 0.0876]}, "method": {"name": "r²SCAN+rVV10 supercell at one k-point, searched from several starting structures in PBEsol, corrected for its size, and set against HSE06's band edges", "program": "VASP 6.6.1, with our DFT code for the band edges and the permittivity, and pydefect 0.10.1 for the correction"}, "notes": ["The remaining notes are on the crystal's structure and ground state.", "Dy is calculated as trivalent, with its 4f electrons held in the core, so their moment and levels are left out. Its PAW file is pslibrary's, regenerated with an added f projector that was set by agreement with VASP.", "The gap in r²SCAN+rVV10 is usually too narrow, but the 4f levels that are left out, above all Pr's and Tb's, can really lie inside a wide gap, and make the real one narrower still."], "caution": "Some of these results are doubtful; see the notes after them.", "structure": {"cell": {"a": 20.935, "b": 6.584, "c": 12.869, "beta": 108.91}, "sites": [["Dy", "8f", 0.1474, 0.0662, 0.2858], ["C", "8f", 0.0823, 0.4764, 0.0876], ["C", "8f", 0.1261, 0.3894, 0.9596], ["C", "8f", 0.1322, 0.2323, 0.0337], ["C", "8f", 0.1543, 0.4241, 0.8696], ["C", "8f", 0.1646, 0.0318, 0.0446], ["O", "8f", 0.0413, 0.1101, 0.6999], ["O", "8f", 0.0493, 0.1426, 0.333], ["O", "8f", 0.1599, 0.3958, 0.3424], ["O", "8f", 0.173, 0.2744, 0.8255], ["O", "8f", 0.169, 0.0627, 0.633], ["O", "8f", 0.186, 0.041, 0.4728], ["O", "8f", 0.2385, 0.4012, 0.6809], ["N", "8f", 0.0939, 0.4591, 0.4961], ["N", "8f", 0.1054, 0.2897, 0.1134], ["H", "8f", 0.058, 0.4297, 0.6327], ["H", "8f", 0.0795, 0.3244, 0.4563], ["H", "8f", 0.2203, 0.4089, 0.7416], ["H", "8f", 0.2154, 0.2785, 0.6426], ["S", "4e", 0, 0.013, 0.25]], "relaxed_in": "r²SCAN+rVV10", "starting_structure": "a measured one from the Crystallography Open Database"}, "values": {"host_band_gap_eV": 4.52, "stable_charges": [1, 0, -1], "transition_levels": [{"charges": "+1/0", "above_valence_band_eV": 0.49, "below_conduction_band_eV": 4.03}, {"charges": "0/-1", "above_valence_band_eV": 3.29, "below_conduction_band_eV": 1.23}], "formation_energy_with_fermi_level_at_valence_band_top_eV": {"+1": 1.17, "0": 1.66, "-1": 4.95, "-2": 9.71}, "formation_energy_with_fermi_level_in_mid_gap_eV": 1.66, "growth_for_these_energies": {"chemical_potentials_from_elements_at_0_K_eV": {"C": 0.0}, "in_equilibrium_with": ["the phases into which the crystal would decompose, in its place", "elemental C", "elemental S", "solid C₃H₃O₃N₃ from the Materials Project", "solid (NH₄)₂SO₄ from the Materials Project"]}, "unpaired_electrons": {"+1": 1, "0": 0, "-1": 1}, "capture_of_a_carrier": {"charge_before": -1, "captures": "hole", "zero_phonon_line_eV": 3.29, "relaxation_energy_eV": 0.87, "mean_phonon_energy_meV": 136, "huang_rhys_factor": null, "classical_barrier_to_nonradiative_capture_eV": 1.68, "emission_peak_if_radiative_eV": 2.42, "emission_width_at_300_K_eV": 0.81}}, "ground_state": {"method": "r²SCAN+rVV10", "program": "our DFT code", "energy_above_hull_meV_per_atom": 103, "magnetic_order_without_4f_moments": "none"}, "notes_on_the_results": {"notes": ["Charges from +2 to −4 were calculated, in a supercell of 156 atoms whose images lie 11.0 Å apart. There, at one mean-value k-point, away from Γ, VASP relaxed 30 defect structures with PBEsol, and then, with r²SCAN+rVV10, the best at each charge that the defect held. A relaxation stops, often at its first step in the second functional, once it is predicted to gain under 4 meV more in the first or 8 meV in the second, and that gain is counted. One that runs out of steps may have up to 50 meV left. The size correction (after Kumagai and Oba) uses a static permittivity of 4.7 to 6.1 by axis. Of two sites it is on the one that is lowest at a charge of −2, by 0.54 eV in PBEsol. Its other charges were started only there, and on another site its levels may differ. Of the five sites that C has, only three were calculated.", "Aligned by the mean electrostatic potential, HSE06's valence-band top lies 0.44 eV below r²SCAN+rVV10's, and its conduction-band bottom 0.43 eV above r²SCAN+rVV10's, whose gap is 3.65 eV with the supercell's settings. The 4f electrons of Dy are held in the core, so any band edge, level or trapping that they would bring is left out. Unless it is said below, a deep level stays put while those edges move, so its depth changes by that edge's shift.", "At a charge of −1, with one unpaired electron and 64% of the atoms' spin on two N, one H atom nearby moves 1.3 Å, into the empty site, and then has 1 N at 1.03 Å. At a charge of 0, one H atom nearby moves 1.2 Å, into the empty site, and then has 1 N at 1.03 Å, while one other H atom moves 0.6 Å. At a charge of +1, with one unpaired electron and 64% of the atoms' spin on one N, one H atom nearby moves 1.3 Å, into the empty site, and then has 1 N at 1.02 Å.", "By these energies the crystal can't form from H₂, N₂ and O₂ at 1000 K and 1 bar (−0.71 eV for H, −1.03 eV for N and −1.10 eV for O), so, of the growths that its competing phases allow, the one that needs the least of those gases is taken, whether or not it is the best. These energies put the crystal 102 meV per atom above its competing phases of other formulas, so it is taken as level with them, which narrows the chemical potentials' range or fixes them.", "At a charge of −1 the defect can capture a hole from the valence-band top, which frees 3.29 eV. The atoms then move, by 3.8 amu^½ Å in mass-weighted distance, and give 0.87 eV to phonons, so the emission peaks at 2.42 eV. Of that relaxation, 0.29 eV is the correction for the cell's size, mostly for the ions' polarisation beyond it. The motion and its forces are only those within the cell. By the forces that set off that motion, the phonons' mean energy is 136 meV, and so the Huang–Rhys factor is 6.4. That makes the band 0.81 eV wide at half its height in the cold, and 0.81 eV at 300 K. The two states' parabolas cross 1.7 eV up, which is the classical barrier to capture without light. Any error in HSE06's gap passes into these energies. Stiff modes rule the phonons' mean energy, and far softer ones the atoms' motion, so that Huang–Rhys factor can't be trusted. The hole is taken from its band's edge, though by this method it first traps itself in this crystal, by 0.93 eV, which would lower the zero-phonon line by as much. In our tests in GaN, this method's emission peaks were 0.15 to 0.9 eV too low.", "At a charge of 0 at least one starting structure didn't settle, or rearranged the whole cell, and is left out. It didn't settle on every site, so a lower one may have been missed. At the higher charges, the vacancy's holes can bond the anions around it in many ways. So further starting structures brought those anions together, or moved one towards the empty site. The most promising new structures, if any, were also relaxed in r²SCAN+rVV10, and count where it finds them clearly lower. A still lower one isn't ruled out. Not every starting structure settled in the search for a distortion that traps a hole at a charge of −2, so a lower state at a charge of −1 may have been missed.", "With the Fermi level at the valence-band top, the formation energy is 2.73 eV at a charge of +2. By these runs that charge is never stable, and in a larger cell the defect may not keep it.", "No growth is in equilibrium with so unstable a crystal. Its own atoms' chemical potentials are on average 0.10 eV higher than those that are used, and one element's may be many times that, which would shift the formation energies, but not the levels.", "By this method, the last hole at a charge of +1 is bound hardly more deeply, if at all, than one that traps itself in the perfect crystal, which gains 0.93 eV with its self-interaction avoided. So it may belong or pass to the host, and that charge may not be stable. Only the nearest neighbours are listed, so longer bonds may be left out. HSE06 often makes so wide a gap too narrow, by a few tenths of an eV or, in the widest, by over 2 eV, so levels may lie further from one edge or both than is given, and one just inside the true gap may be missed. The edges' error also passes into the formation energies of charged states, and of those with a shallow or localised carrier."], "on_the_method": {"known_error": "This sort of defect wasn't checked systematically, but donors' levels deeper than 0.1 eV were 0.4 eV from measured ones on average, and anion vacancies' 0.6 eV; formation energies were 0.5 eV off for Schottky and Frenkel pairs, nearly all in halides, and a like calculation of neutral oxygen vacancies was 0.8 eV off."}}, "run_times": {"this_property": ["Our DFT code, r²SCAN single point, 2 runs (78 atoms): 14 s (16 k-points) and 15 s (60 k-points) on 16 vCPUs.", "Our DFT code, r²SCAN single point with band energies, 3 runs (78 atoms): from 14 s (16 k-points, bands at 5 k-points) to 19 s (30 k-points, bands at 4 k-points) on 16 vCPUs, summing to 52 s.", "Our DFT code, HSE06 single point with band energies (78 atoms, 9 k-points, bands at 1 k-point): 4.7 min on 32 vCPUs (Intel Xeon).", "Our DFT code, r²SCAN DFPT Γ-point phonons, permittivity and Born charges with their ground state (78 atoms, 16 k-points): 2.7 h on 16 vCPUs (AMD EPYC).", "pydefect, finite-size charge corrections, 32 runs: 2 to 4 s each on 4 vCPUs, summing to 83 s.", "Its runs, timed or not, include those on the perfect crystal, and any on an element, but not those behind its hull of competing phases."]}}